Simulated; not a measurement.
{"formula": "Y2Cu2O2TeSe", "space_group": "P4mm", "property": "relaxed structure and formation energy", "method": {"name": "r²SCAN", "program": "dft", "known_error": "On compounds other than oxides and halides in our tests, it missed measured formation enthalpies by 0.06 eV per atom and volumes by 1.6% on average. Its competing phases and elements may have used any of our builds. Put on one zero, their energies agreed within 0.13 meV per atom in nine of ten, but about one magnetic run in fifty ended in another state."}, "notes": ["A learned potential took the relaxation's first steps, and DFT finished it. No distortion of lower symmetry was looked for, except any that an order of spins or orbitals brings, so the crystal may be unstable against one.", "The values with spin–orbit coupling rest on a further run, with no atom moved. All the others leave it out.", "The hull is built from a list of measured and predicted phases of these elements, in the same method. Most of those were relaxed by a learned potential and then loosely by DFT, which in a few left the potential's cell as it was.", "In our tests the cohesive energies of 22 transition metals missed by 0.4 eV per atom on average, and a compound carries its elements' errors in proportion.", "A label such as Y1 counts that element's sites, in the structure's order.", "Our list of phases has no other structure of this formula, so none was compared.", "r²SCAN puts Cu's and Ag's filled d levels too high, so such a compound's gap is typically 0.6 to 1.1 eV too narrow, and can close.", "With spin–orbit coupling a gap in r²SCAN is usually too narrow, so it needn't be nearer the real one than the gap without."], "structure": {"cell": {"a": 3.929, "c": 9.057}, "sites": [["Y", "1a", 0, 0, 0], ["Y", "1b", 0.5, 0.5, 0.241], ["Cu", "2c", 0.5, 0, 0.6492], ["O", "2c", 0.5, 0, 0.1207], ["Te", "1a", 0, 0, 0.4505], ["Se", "1b", 0.5, 0.5, 0.8176]], "relaxed_in": "r²SCAN", "before_relaxation": {"source": "a calculated one from the Open Quantum Materials Database", "space_group": "P4mm", "cell": {"a": 3.944, "c": 9.015}, "sites": [["Y", "1a", 0, 0, 0], ["Y", "1b", 0.5, 0.5, 0.2439], ["Cu", "2c", 0.5, 0, 0.6496], ["O", "2c", 0.5, 0, 0.1223], ["Te", "1a", 0, 0, 0.4506], ["Se", "1b", 0.5, 0.5, 0.8196]]}}, "values": {"formation_energy_eV_per_atom": -2.099, "energy_above_hull_meV_per_atom": 67, "cohesive_energy_eV_per_atom": 5.41, "band_gap_eV": 1.57, "gap_is_direct": true, "least_direct_gap_eV": 1.57, "density_g_per_cm3": 6.46, "volume_Å3_per_atom": 17.47, "magnetic_order": "none", "formation_energy_with_spin_orbit_eV_per_atom": -2.095, "band_gap_with_spin_orbit_eV": 1.43, "least_direct_gap_with_spin_orbit_eV": 1.43, "dimensions_of_bonding": 3, "is_polar": true, "nearest_neighbours_Å": {"Y–O": 2.25, "Cu–Se": 2.49, "Cu–Te": 2.66}, "neighbours": {"Y1": "4 O at 2.25 Å and 4 Se at 3.23 Å", "Y2": "4 O at 2.25 Å and 4 Te at 3.36 Å [YO₄Te₄ square antiprism]", "Cu": "2 Se at 2.49 Å, 2 Te at 2.66 Å and 4 Cu at 2.78 Å [CuSe₂Te₂ tetrahedron, angles 95 to 114°]", "O": "4 Y at 2.25 Å", "Te": "4 Cu at 2.66 Å and 4 Y at 3.36 Å", "Se": "4 Cu at 2.49 Å and 4 Y at 3.23 Å"}, "shortest_distances_of_other_pairs_Å": {"Y–Y": 3.53, "Y–Cu": 3.74}, "lowest_mixture_of_other_formulas": [{"formula": "Y2O2Se", "space_group": "P-3m1", "share_of_atoms": 0.625, "formation_energy_eV_per_atom": -3.421, "structure_is_from": "the Materials Project"}, {"formula": "Cu7Te4", "space_group": "P-3m1", "share_of_atoms": 0.344, "formation_energy_eV_per_atom": -0.081, "structure_is_from": "OQMD"}, {"formula": "Cu", "share_of_atoms": 0.031}], "energy_above_that_mixture_meV_per_atom": 67}, "notes_on_the_results": {"notes": ["Through its 4 O and 4 Se, Y1 shares faces with 4 Y, edges with 4 Y and 4 Cu, and corners with 4 Y and 8 Cu. Through its 4 O and 4 Te, Y2 shares faces with 4 Y, edges with 4 Y and 4 Cu, and corners with 4 Y and 8 Cu. Through its 2 Te and 2 Se, Cu shares edges with 4 Y and 4 Cu, and corners with 8 Y and 4 Cu (Cu–Te/Se–Cu 95 to 104°).", "The formation energy is relative to hcp Y (ferromagnetic in r²SCAN, unlike the real metal; the moments lower that metal by about 40 meV per Y atom), fcc Cu, O₂ molecules, trigonal Te and trigonal Se.", "No moments survive from a start with parallel spins.", "The band gap is direct, at Γ."]}, "run_times": {"relaxation_and_ground_state": ["The learned potential PET-MAD, first guess at the structure, which DFT may not use (8 atoms): 14 s on 4 vCPUs (Intel Xeon).", "r²SCAN single point, 3 runs (8 atoms): from 9 s (64 k-points, spin-polarised) to 12 s (256 k-points) on 4 vCPUs (AMD EPYC), summing to 31 s.", "r²SCAN relaxation (8 atoms, 64 k-points, 6 steps): 17 s on 4 vCPUs (AMD EPYC).", "r²SCAN single point with band energies, 2 runs (8 atoms, 64 k-points): 10 s (bands at 3 k-points) and 20 s (bands at 63 k-points) on 4 vCPUs (AMD EPYC).", "r²SCAN+SOC single point with band energies (8 atoms, 75 k-points, bands at 10 k-points): 25 s on 4 vCPUs (AMD EPYC).", "r²SCAN+SOC single point with band energies (8 atoms, 75 k-points, with a search for the band edges over many further k-points): 11 s on 16 vCPUs (AMD EPYC).", "Together these used 11 vCPU-minutes."]}}